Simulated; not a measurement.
{"fragment": "HCN", "formula": "CHN", "covered_by": "Al*, 16 in the cell, or 15.6 a nm²", "face": "IrAl(110)", "about": "Part of a network of reactions for the thermal atomic layer deposition of IrAl on itself. The slab was cut from the crystal at rev-vdW-DF2's lattice (a = 3.006 Å), and is 6.5 Å thick, with its lowest 50% of atoms held and Al and Ir outermost. In rev-vdW-DF2 it had the lowest surface energy, by only 1 to 3%, of 8 endings of 5 low-index faces that aren't polar, each in its smallest cell, at chemical potentials midway between those of the film's equilibria with its two neighbouring solids. In rev-vdW-DF2's tests of this slab with Cl, CO and an adatom, a finer k-mesh than the energies' moved an energy of adsorption by up to 0.04 eV (2.2%), a wider cell (where the site was the same) by 0.02 eV (1.0%), and more held layers by 0.08 eV (4.1%), where the percentages are of those energies' mean size.", "method": "Plane-wave PAW DFT in our DFT code. rev-vdW-DF2 made the structures and vibrations, from starts that learned potentials proposed, and r²SCAN+rVV10, optB88-vdW and RPBE are single points on those structures. optB88-vdW is close kin to rev-vdW-DF2, so their agreement shows little. RPBE has no dispersion, so it binds large fragments too weakly, to the slab and to each other. A star marks what is adsorbed. Energies are electronic, with no zero-point energy unless they say so. PET-MAD ran with D3 dispersion. The slab is Al32Ir32, with its lowest 32 atoms held, in a cell of 1.02 nm² by 25 Å, with a dipole correction. Its k-mesh is 2×2 shifted for structures and 3×3 for energies, which are extrapolated from a Gaussian smearing of 0.2 eV. Each energy had a search for lower electronic states. rev-vdW-DF2's also tested for a magnet, and the other methods have spin only where it found one. In a bond or a structure the slab's atoms are marked (s) and the layer's (l), and z is from the slab's highest atom under the layer alone. Atoms count as bonded within 1.22 times the sum of their covalent radii plus 0.1 Å, and hollows of different stacking aren't told apart. Wavenumbers are with the slab held still, so by the reduced mass the stretch of a bond to one of its atoms is too low, by up to about half where that atom is much the lighter. The layer is held still too, so the stretch of a heavy atom's bond to one of its light atoms can be several times too low. The layer serves as the surface. Its atoms stay near their places in the lowest arrangement found in which all touch the slab, and none of the slab's moves by over about 1.8 Å. Each energy is taken against that layer alone. Whatever the equation names is added to the whole layer. Whether such a layer would form, or last at a process's temperature, isn't tested here.", "the_layer_alone_in_rev-vdW-DF2": {"copies_by_their_bonds": {"Al to 1 Al and 2 Ir": 8, "Al to 2 Al and 1 Ir": 8}, "contacts_of_bonding_length_between_copies": {"Al–Al": 48}}, "known_errors": ["Against 9 binding energies of H, O and small molecules on Ru, Rh and Ir, derived from measurements, the mean absolute error was 0.33 eV (29% of the mean size) in rev-vdW-DF2, 0.49 (43%) in r²SCAN+rVV10, 0.33 (29%) in optB88-vdW and 0.29 (25%) in RPBE. In rev-vdW-DF2, all of them were too strong. RPBE's error is mostly that of NH₃ and two alkanes, which it binds too weakly or not at all. In rev-vdW-DF2, 7 differences between them of over 0.2 eV (0.61 on average) were 25% off, and 100% had the right sign. So rev-vdW-DF2 missed our pass mark (0.2 eV and 25%, with differences under 50% off and 85% right in sign). Trends between faces are barely tested. No measured case had a halogen, a precursor or a large ligand, or was on Mo or a compound.", "That check is of clean faces. Among spectators only two values were checked, water's binding among O on Ru and CO's barrier to burning among O on Rh (with 0.44 of a layer, against the measured 0.5), and the mean absolute error was 0.18 eV (20% of the mean size) in rev-vdW-DF2, 0.33 (37%) in r²SCAN+rVV10, 0.18 (21%) in optB88-vdW and 0.27 (30%) in RPBE. These are too few for a pass.", "A lower arrangement may exist. A fragment that is no step's reactant has seldom had such a start.", "Of 161 random states and tops on covered faces, a search twice as long from another seed found one lower by over 0.1 eV for 29 (18%), by 1.12 eV at most, and only a higher one for 25. It found one for 1 of the 2 that had none.", "In 14 random cases with no spin in the narrower cells, VASP's r²SCAN+rVV10 gave the saddles' heights over their two ends within 0.008 eV of this program's on average (1.0% of their mean size), and 0.04 eV at worst."], "search": "The learned potential PET-MAD relaxed 40 starts, and then 16 changes to the lowest. Another learned potential relaxed the lowest again, with more starts. DFT relaxed 4 of the proposed structures.", "reaction": "HCN(g) → HCN*", "its_energy_eV": {"covered": {"rev-vdW-DF2": -1.71, "r²SCAN+rVV10": -1.97, "optB88-vdW": -1.82, "RPBE": -0.71, "range": "1.26 eV, 81% of their mean size (0.26 eV without RPBE)", "signs": "agree"}, "clean": {"rev-vdW-DF2": -1.25, "r²SCAN+rVV10": -1.54, "optB88-vdW": -1.08, "RPBE": -0.5}}, "rise_from_the_clean_face_eV": {"rev-vdW-DF2": -0.46, "r²SCAN+rVV10": -0.42, "optB88-vdW": -0.74, "RPBE": -0.21, "range": "0.53 eV, 116% of their mean size (0.32 eV without RPBE)", "signs": "agree"}, "in_rev-vdW-DF2": {"bonded": "C to 3 Al; N to 4 Al", "bonded_on_the_clean_face": "C to 1 Al and 2 Ir; N to 1 Al and 2 Ir", "bonds_to_the_slab_Å": {"C1–Al(l)": [1.99, 2.04, 2.04], "N3–Al(l)": [1.84, 1.95, 1.95], "N3–Al(s)": [2.19]}, "own_bonds_Å": {"C1–H2": 1.1, "C1–N3": 1.55}, "bader_charge_e": "not given, as its basins were doubtful", "work_function_eV": {"the_layer_alone": 4.38, "with_it": 3.99}, "wavenumbers_cm-1": "256 285 463 479 563 649 883 1080 3026", "structure_Å": "C1 0.00 0.00 3.24; H2 0.20 -0.14 4.31; N3 0.99 -0.70 2.28; Al(l) -1.33 0.94 2.10; Al(l) 1.33 1.22 2.29; Al(l) -0.71 -1.67 2.29; Al(s) 0.87 -0.61 0.09; Al(l) 2.47 -1.75 1.97"}, "run_times": ["a search for a fragment's layers with the learned potential PET-MAD (84 atoms): 885 s on 16 vCPUs (AMD EPYC).", "anneals by molecular dynamics, and relaxations with a learned potential, and not DFT (80 atoms): 128 s on one shared H100.", "relaxations with a learned potential, and not DFT, 2 runs (80 to 83 atoms): 1 to 9 s each on one shared H100.", "rev-vdW-DF2 relaxation of a slab in our DFT code, 8 runs (80 to 83 atoms): 44 to 201 s each on 16 vCPUs (AMD EPYC, Intel Xeon).", "rev-vdW-DF2 single point on a slab in our DFT code, with a search for lower electronic states, 5 runs (80 to 83 atoms): 15 to 379 s each on 16 vCPUs (AMD EPYC, Intel Xeon).", "a search for a fragment's poses with the learned potential PET-MAD (83 atoms): 178 s on 16 vCPUs (AMD EPYC).", "r²SCAN+rVV10 single point on a slab in our DFT code, with a search for lower electronic states, 2 runs (80 to 83 atoms): 114 to 155 s each on 16 vCPUs (AMD EPYC).", "optB88-vdW single point on a slab in our DFT code, with a search for lower electronic states, 2 runs (80 to 83 atoms): 30 to 124 s each on 16 vCPUs (AMD EPYC, Intel Xeon).", "RPBE single point on a slab in our DFT code, with a search for lower electronic states, 2 runs (80 to 83 atoms): 28 to 41 s each on 16 vCPUs (AMD EPYC).", "rev-vdW-DF2 force constants of an adsorbate by finite differences in our DFT code (83 atoms): 201 s on 16 vCPUs (AMD EPYC)."]}